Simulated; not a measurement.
{"formula": "SrIn2S4", "space_group": "Fddd", "property": "point defect", "of": {"defect": "S on In's site", "site": ["In", "32h", 0.0911, 0, 0.9464]}, "method": {"name": "HSE06 supercell at one k-point, with the atoms held where r²SCAN+rVV10 left them after a search in PBEsol, and corrected for its size", "program": "VASP 6.6.1, with our DFT code for the band gap and the permittivities, and pydefect 0.10.1 for the correction", "known_error": "This sort of defect wasn't checked systematically, but donors' levels deeper than 0.1 eV were 0.3 eV from measured ones on average, and anion vacancies' 0.5 eV; it binds localised holes less deeply than our study in r²SCAN, by up to 2 eV in the widest gaps."}, "notes": ["Charges from +3 to −1 were calculated, in a supercell of 56 atoms whose images lie 12.3 Å apart. There, at one mean-value k-point, away from Γ, VASP relaxed 22 defect structures with PBEsol, and then, with r²SCAN+rVV10, the best at each charge that the defect held. A relaxation stops, often at its first step in the second functional, once it is predicted to gain under 4 meV more in the first or 8 meV in the second, and that gain is counted. One that runs out of steps may have up to 50 meV left. The size correction (after Kumagai and Oba) uses a static permittivity of 8.1 to 10.9 by axis. Of two sites it is on the one that is lowest at a charge of +3, by 0.12 eV in PBEsol. Its other charges were started only there, and on another site its levels may differ.", "VASP then ran HSE06 on six of the defect's structures and on the perfect cell, with the atoms held. Those are the states that were stable in r²SCAN or might become so, and the hybrid hasn't tested any other charge. The valence-band top is the perfect cell's highest level, moved by r²SCAN's step from its k-point to the true top, and the gap of 3.2 eV is HSE06's by our DFT code.", "Only the nearest neighbours are listed, so longer bonds may be left out.", "The remaining notes are on the crystal's structure and ground state.", "The gap in r²SCAN+rVV10 is typically 20 to 30% too narrow, by our tests."], "caution": "Some of these results are doubtful; see the notes after them.", "structure": {"origin_choice": 2, "cell": {"a": 13.066, "b": 20.901, "c": 21.098}, "sites": [["Sr", "8a", 0.125, 0.125, 0.125], ["Sr", "8b", 0.125, 0.125, 0.625], ["Sr", "16f", 0.125, 0.3717, 0.125], ["In", "32h", 0.0911, 0, 0.9464], ["In", "32h", 0.1242, 0.2507, 0.488], ["S", "32h", -0.0011, 0.0895, 0.9997], ["S", "32h", 0.006, 0.0016, 0.1565], ["S", "32h", 0.0014, 0.0888, 0.5], ["S", "32h", 0.0182, -0.0014, 0.6628]], "relaxed_in": "r²SCAN+rVV10", "starting_structure": "a measured one from the Crystallography Open Database"}, "values": {"host_band_gap_eV": 3.22, "stable_charges": [3, 2, 1, 0, -1], "transition_levels": [{"charges": "+3/+2", "above_valence_band_eV": 0.6, "below_conduction_band_eV": 2.61}, {"charges": "+2/+1", "above_valence_band_eV": 0.8, "below_conduction_band_eV": 2.42}, {"charges": "+1/0", "above_valence_band_eV": 1.21, "below_conduction_band_eV": 2.01}, {"charges": "0/-1", "above_valence_band_eV": 1.26, "below_conduction_band_eV": 1.96}]}, "ground_state": {"method": "r²SCAN+rVV10", "program": "our DFT code", "energy_above_hull_meV_per_atom": 0, "magnetic_order": "none"}, "notes_on_the_results": {"notes": ["As the Fermi level rises through the gap, the defect's charge goes from +3 to +2, then +1, then 0, then −1. (+3/+2) lies 0.60 eV above the valence-band top and 2.61 eV below the conduction-band bottom. (+2/+1) lies 0.80 eV above the valence-band top and 2.42 eV below the conduction-band bottom. (+1/0) lies 1.21 eV above the valence-band top and 2.01 eV below the conduction-band bottom. (0/−1) lies 1.26 eV above the valence-band top and 1.96 eV below the conduction-band bottom.", "Counting from the valence-band top, the study from r²SCAN+rVV10's energies, in the same gap, has (+3/+2) at 0.43 eV; (+2/+1) at 0.75 eV; (+1/0) unsettled at 0.89 eV; (0/−1) at 1.49 eV. That study's energy at a charge of 0 isn't plain r²SCAN's, whose self-interaction tends to spread a carrier. The trapped hole's energy is taken from its orbital, as calculated in the same structure without that carrier.", "At a charge of +3, it has 3 S at 2.04 to 2.09 Å, where In had 4 S at 2.42 to 2.51 Å (of which 1 S is now 3.37 Å away), and one S atom has moved 1.1 Å away from the defect's site, and two S have formed a bond of 2.11 Å. At a charge of +2, with one unpaired electron and 80% of the atoms' spin on two S, it has 2 S at 2.09 Å, where In had 4 S at 2.42 to 2.51 Å (of which 2 S are now 2.72 to 3.47 Å away), and lies 0.3 Å off the site, and one S atom has moved 1.0 Å away from the defect's site, and two S have formed a bond of 2.10 Å. At a charge of +1, it has 3 S at 2.03 to 2.12 Å, where In had 4 S at 2.42 to 2.51 Å (of which 1 S is now 3.02 Å away). At a charge of 0, with one unpaired electron and 72% of the atoms' spin on two S, it has 2 S at 2.04 to 2.08 Å, where In had 4 S at 2.42 to 2.51 Å (of which 2 S are now 2.83 to 3.19 Å away), and lies 0.3 Å off the site. At a charge of −1, it has 2 S at 2.07 to 2.13 Å, where In had 4 S at 2.42 to 2.51 Å (of which 2 S are now 2.95 to 3.51 Å away), and lies 0.6 Å off the site.", "With self-interaction taken out, the study in r²SCAN traps a hole 1.49 eV from the valence-band top, at a charge of 0. Methods can differ by half an eV or more on such a carrier, even on one structure.", "The charges +2 and 0 are stable by 0.10 eV at most, which is within this method's error, so they may not all be stable. HSE06 often makes so wide a gap too narrow, by a few tenths of an eV or, in the widest, by over 2 eV, so levels may lie further from one edge or both than is given, and one just inside the true gap may be missed."]}, "run_times": {"this_property": ["Our DFT code, r²SCAN single point, 2 runs (56 atoms): 15 s (2×2×2 k-mesh) and 24 s (3×3×3 k-mesh) on 16 vCPUs (AMD EPYC).", "Our DFT code, r²SCAN single point with band energies, 2 runs (56 atoms, 2×2×2 k-mesh): 33 s (bands at 11 k-points) and 68 s (bands at 36 k-points) on 16 vCPUs (AMD EPYC).", "Our DFT code, HSE06 single point with band energies (56 atoms, 4 k-points, bands at 2 k-points): 4.2 min on 32 vCPUs (AMD EPYC).", "Our DFT code, r²SCAN single point with band energies (56 atoms, 3×3×3 k-mesh, bands at 4 k-points): 26 s on 16 vCPUs (AMD EPYC).", "Our DFT code, r²SCAN DFPT Γ-point phonons, permittivity and Born charges with their ground state (56 atoms, 16 k-points, further k-points of its own for the field's response): 10 min on 16 vCPUs (AMD EPYC).", "pydefect, finite-size charge corrections, 34 runs: 2 to 3 s each on 4 vCPUs, summing to 80 s.", "Its runs, timed or not, include those on the perfect crystal, and the semilocal search for the defect's structures."]}}